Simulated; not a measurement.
{"material": "amorphous B₅₃Mg₄₇ oxynitride with 45% N", "nominal_atomic_percent": {"B": 26.07, "Mg": 23.12, "N": 22.86, "O": 27.94}, "how_its_cells_were_made": "The learned potential PET-MAD-S 1.6 cooled 6 melts of about 101 atoms (starting temperature 2700 to 3400 K) at 75 to 93 K/ps, with its pressure corrected to DFT's, to 45% of their starting temperature, and then to 300 K in a few ps. VASP, in r²SCAN+rVV10 without spin, then relaxed each glass's atoms and volume at 0 K. Springs kept the hot anions from pairing. So fast a quench leaves more disorder than a real glass has, and the composition may really crystallise or unmix.", "caution": "Some of these results are doubtful; see the notes after them.", "cell": "Number 4 of 6. One cell's values scatter about the glass's.", "atoms_in_the_cell": {"B": 27, "Mg": 23, "N": 23, "O": 29}, "structure": {"method": "A learned potential's quench, last relaxed in r²SCAN+rVV10 by our DFT code.", "cubic_cell_side_angstrom": 10.198, "positions_angstrom": {"B": [[7.94, 10.16, 5.12], [6.47, 4.76, 9.69], [4.37, 1.91, 1.22], [3.01, 5.19, 6.31], [2.73, 3.32, 8.7], [9.91, 2.8, 8.64], [5.75, 9.42, 9.17], [1.42, 7.18, 6.52], [9.21, 1.97, 1.7], [7.02, 7.19, 5.88], [5.52, 6.93, 9.74], [8.6, 8.02, 4.03], [4.2, 2.25, 3.75], [0.1, 0.74, 9.89], [5.67, 5.51, 2.17], [4.25, 5.06, 8.38], [3.41, 5.37, 2.5], [0.04, 7.22, 9.57], [2.6, 6.45, 4.47], [5.02, 8.94, 1.16], [8.35, 3.49, 6.84], [4.83, 10.14, 7.14], [0.28, 6.63, 3.46], [2.02, 8.5, 3.31], [5.85, 1.66, 5.55], [1.66, 1.81, 4.69], [1.47, 8.84, 9.78]], "Mg": [[5.3, 4.72, 4.93], [7.57, 7.8, 9.14], [6.52, 3.0, 1.72], [9.36, 8.11, 6.81], [1.46, 3.07, 1.07], [3.31, 0.67, 9.67], [4.92, 7.69, 3.62], [0.09, 4.58, 5.86], [5.78, 2.43, 8.53], [9.05, 4.47, 0.51], [2.73, 9.35, 5.6], [1.71, 4.02, 3.77], [2.92, 0.42, 2.47], [0.71, 5.03, 8.49], [8.61, 2.39, 4.28], [9.64, 9.39, 2.32], [3.51, 2.55, 6.38], [4.78, 7.13, 6.89], [8.25, 5.57, 3.94], [6.64, 0.38, 3.01], [2.91, 6.14, 0.21], [8.02, 0.85, 7.72], [1.16, 0.84, 7.58]], "N": [[2.74, 2.1, 8.24], [2.83, 4.65, 8.98], [9.36, 7.36, 2.96], [9.74, 1.39, 8.7], [1.44, 7.52, 9.94], [4.29, 4.98, 6.89], [5.3, 1.21, 6.84], [6.59, 4.86, 2.88], [3.48, 5.48, 3.94], [7.03, 1.11, 4.93], [1.62, 7.18, 3.64], [8.27, 7.22, 5.22], [9.6, 3.67, 7.53], [6.66, 6.13, 9.93], [8.26, 9.42, 3.89], [2.7, 2.17, 3.75], [9.83, 0.89, 1.02], [4.93, 1.85, 2.54], [1.33, 10.13, 9.53], [4.47, 6.02, 1.73], [4.94, 2.66, 4.92], [5.66, 8.35, 10.15], [2.64, 6.62, 5.93]], "O": [[5.71, 8.93, 2.35], [1.32, 9.48, 2.72], [9.81, 5.97, 9.85], [3.83, 9.56, 1.01], [7.36, 2.74, 7.37], [0.13, 5.32, 3.98], [0.38, 3.46, 9.69], [6.96, 9.86, 8.85], [2.98, 1.88, 1.01], [4.48, 9.07, 6.35], [1.97, 0.96, 5.76], [0.45, 6.33, 6.98], [3.3, 8.88, 3.78], [1.19, 8.53, 6.51], [4.58, 9.84, 8.54], [9.8, 3.23, 1.92], [9.44, 8.1, 8.87], [5.84, 6.81, 5.15], [5.2, 1.85, 0.14], [6.83, 7.4, 7.23], [5.34, 4.29, 9.0], [8.29, 4.01, 5.49], [8.59, 9.89, 6.31], [7.98, 1.84, 2.37], [2.35, 4.76, 1.87], [0.43, 2.45, 4.61], [2.12, 4.19, 5.99], [4.4, 6.55, 8.94], [7.28, 3.78, 0.03]]}}, "density": {"method": "The volume that VASP's r²SCAN+rVV10 gave after the learned potential's quench.", "known_error": "It was 4% from the measured density (root mean square) in 45 oxide glasses and dense films.", "g_per_cm3": 2.56}, "thermal_conductivity": {"method": "Calculated by the harmonic theory of Allen and Feldman, in r²SCAN+rVV10 without spin, by our plane-wave PAW DFT code. That relaxed the cell's atoms again at its volume, to 0.003 eV/Å, and found its force constants by perturbation theory, at 500 eV and Γ. They were interpolated to 4×4×4 wavevectors, with the long-ranged forces of the Born charges. A mode's diffusivity sums its couplings to the others by the heat flux, and we gave that sum's delta function a Gaussian's standard deviation of 1.6 meV, which is four spacings of the lower half of the modes. The modes have Bose–Einstein statistics, and the structure is frozen at every temperature. Anharmonicity, the long free paths of sound waves, any electrons' heat and a film's interfaces are left out.", "known_error": "It usually reads low, and it failed its check on films. For about 55 bulk oxide glasses at room temperature, it gave a median 0.8 of the measured value, and 0.65 to 1.1 for eight in ten. About a quarter of those were measured as diffusivities, which we multiplied by our own heat capacities. For 19 oxide and nitride films the median was 0.8 too, but that range was 0.5 to 1.6, and it predicted the changes between one laboratory's films no better than assuming none. In–Zn and In–Ga–Zn oxides read 0.45 to 0.75, and no oxide of Hf or Zr could be checked. Other temperatures are nearly unchecked, and the cold values can be much lower still, as Si₃N₄'s was at 100 K.", "at_300_k_w_per_m_k": 1.02, "along_x_y_and_z_at_300_k_w_per_m_k": [1.0, 1.05, 1.02], "by_temperature_w_per_m_k": {"100 K": 0.486, "150 K": 0.707, "200 K": 0.853, "250 K": 0.952, "300 K": 1.02, "400 K": 1.12, "500 K": 1.18, "600 K": 1.22}}, "dielectric_response": {"method": "Perturbation theory in r²SCAN+rVV10 by our DFT code, on a shifted 2×2×2 mesh, with the ions' part from the harmonic modes at Γ. One soft mode can dominate that part in a cell.", "known_error": "These weren't themselves checked against measurements. In 356 oxide cells both constants were a median 2% above those of a method in VASP, whose static constant erred by about 25% against measured oxides. That one was 1.6 to 1.8 times too high for five of nine films with much La or Zr, and only 0.4 to 0.6 of the four highest measured constants, those of Nb₂O₅, SrTa₂O₆, LaLuO₃ and a bismuth borate.", "electronic_dielectric_constant": 3.11, "static_dielectric_constant": 9.12, "mean_born_charges_e": {"B": 1.94, "Mg": 2.07, "N": -2.07, "O": -1.8}}, "notes_on_the_results": {"caution": ["In this cell, as last relaxed in r²SCAN+rVV10 by our DFT code, boron has only two neighbours within 2 Å at 3 of 27 sites. The learned potential's fast quench often leaves such atoms, which a real glass needn't have. In r²SCAN+rVV10, cells with them typically have a harmonic mode at 1,800 to 2,100 cm⁻¹, which cells without them lack."]}, "run_times": ["r²SCAN+rVV10 relaxation, perturbation theory with a field and Allen–Feldman sums in our DFT code (102 atoms): 353 s on 16 vCPUs (AMD EPYC)."]}